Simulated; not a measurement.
{"formula": "Li3CeY2Se6", "space_group": "C2/m", "property": "orbital make-up of the electronic states", "method": {"name": "r²SCAN, with Löwdin's projections of the states", "program": "our DFT code", "known_error": "In our tests on 61 crystals, our DFT code and VASP agreed within 0.05 eV on a centre and 1 point on a share nine times in ten, but another choice of orbitals often changes a share by 10 to 60% of itself, and typically moves a centre by 0.1 eV, or by 0.3 for an early metal's d and 0.7 for a metal's p."}, "notes": ["Our DFT code projects the states on free atoms' orbitals, made orthogonal by Löwdin's method, and our own script averages over energy, so counts and shares are approximate.", "A shell's centre is the mean energy of the middle 80% of its filled states, over all its element's atoms, and its marks are the means around their 10% and 90% points. Its count includes its share of the bonds, so a formally empty shell has one too.", "The shares of the highest filled and the lowest empty state are means over any states that are degenerate with them. Those within 0.3 eV can differ, since a flatter band nearby can outweigh that state.", "The rest of the states lies in shells that aren't named, such as most elements' outer s, or in no orbital, as between the atoms. Most metals' empty p shells aren't projected on, so their neighbours' counts and shares take in part of that weight.", "The d shells of Ce and Y are wide enough to take in part of the neighbours' states, so their weight in the filled states can be too high.", "These states are calculated without spin–orbit coupling, which would split Ce 4f and Se 4p.", "The remaining notes are on the crystal's structure and ground state.", "r²SCAN leaves the 4f electron of trivalent Ce at the Fermi level, which can make an insulator a metal. A partly filled 4f shell has several states in r²SCAN, and a calculation can end in one that is up to 0.1 eV per atom above the lowest.", "Beside the open 4f shell of trivalent Ce, Eu or Yb, the gap in r²SCAN usually opens at the 4f levels, and was 4 to 8 times too narrow in our tests on five oxides.", "r²SCAN can choose the wrong magnetic order, or give one to a crystal that really has none."], "caution": "The crystal's structure or ground state is in some doubt; see the notes after the results.", "values": {"filled_shells": {"Ce 5d": {"electrons_per_atom": 1.8, "centre_eV": null, "lower_mark_eV": null, "upper_mark_eV": -2.3}, "Ce 4f": {"electrons_per_atom": 1.2, "centre_eV": -0.25, "lower_mark_eV": -2.2, "upper_mark_eV": 0.0}, "Y 4d": {"electrons_per_atom": 1.8, "centre_eV": null, "lower_mark_eV": null, "upper_mark_eV": -2.3}, "Se 4p": {"electrons_per_atom": 4.8, "centre_eV": -2.99, "lower_mark_eV": -4.2, "upper_mark_eV": -1.9}}, "shares_within_0.3_eV_of_the_valence_band_top_percent": {"Ce 4f": 99}, "shares_within_0.3_eV_of_the_conduction_band_bottom_percent": {"Ce 4f": 60, "Y 4d": 23, "Ce 5d": 9, "Se 4p": 4, "the rest": 4}, "shares_of_the_highest_filled_state_percent": {"Ce 4f": 99}, "shares_of_the_lowest_empty_state_percent": {"Y 4d": 54, "Ce 5d": 31, "Se 4p": 8, "the rest": 8}, "other_spins_edge_below_the_valence_band_top_eV": 1.28, "other_spins_edge_above_the_conduction_band_bottom_eV": 0.07, "top_and_bottom_have_opposite_spins": false}, "structure": {"cell": {"a": 7.147, "b": 12.383, "c": 6.921, "beta": 110.09}, "sites": [["Li", "2a", 0, 0, 0], ["Li", "4g", 0, 0.3302, 0], ["Ce", "2d", 0, 0.5, 0.5], ["Y", "4h", 0, 0.1665, 0.5], ["Se", "4i", 0.2417, 0, 0.7549], ["Se", "8j", 0.2444, 0.1715, 0.2471]], "relaxed_in": "r²SCAN", "starting_structure": "a calculated one from the Alexandria database"}, "ground_state": {"method": "r²SCAN", "program": "our DFT code", "energy_above_hull_meV_per_atom": 2, "magnetic_order": "ferromagnetic", "kind_of_order_is_decided_in_this_method": false}, "notes_on_the_results": {"notes": ["Part of Ce 5d lies far down, among the s bands, which pull its lower mark down to −12.1 eV, and can pull its centre too, which comes out at −4.14 eV, so neither is given as a value.", "Part of Y 4d lies far down, among the s bands, which pull its lower mark down to −11.6 eV, and can pull its centre too, which comes out at −3.98 eV, so neither is given as a value.", "Energies are from the valence-band top, and states are counted down to −12 eV, or −17 for Ce 5d, Y 4d and Se 4p. A shell may have gaps between its marks, so its centre is a mean and needn't be a level. Weight in a distant band can pull a mark far out, and the centre too.", "The remaining notes are on the crystal's structure and ground state.", "The magnetic order is undecided, since the lowest states are too close to rank with confidence."]}, "run_times": {"this_property": ["Our DFT code, r²SCAN single point with density of states (12 atoms, 5×5×5 k-mesh, 900-point k-mesh for the density of states, spin-polarised): 1.9 min on 16 vCPUs (Intel Xeon)."]}}